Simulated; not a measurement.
{"title": "NH₂* → NH* + H*, at neighbouring atoms of two dimers in one row (Ge–NH₂ and Ge–H) on Ge(001)-2×1", "sort": "decomposition of an adsorbed fragment", "process": "epitaxy on Ge from the vapour, or its doping, pretreatment or contamination", "equation": "NH₂* → NH* + H*", "surface": "Ge(001)-2×1: rows of dimers, eight to a cell. It is clean but for the reacting site. The site is neighbouring atoms of two dimers in one row (Ge and Ge), of which the first bears NH₂ and the second H. In the equation, * marks a group on the surface.", "series": [{"series": "decomposition of an adsorbed fragment, as the reaction changes (crystal: Ge; face: (001)-2×1; cover of the other sites: none; site: neighbouring atoms of two dimers in one row; other atom's group: H)", "what_changes": "the reaction", "here": "NH₂* → NH* + H*, at neighbouring atoms of two dimers in one row (Ge–NH₂ and Ge–H)"}, {"series": "decomposition of an adsorbed fragment, as the site changes (reaction: NH₂* → NH* + H*; crystal: Ge; face: (001)-2×1; cover of the other sites: none; other atom's group: H)", "what_changes": "the site", "here": "at neighbouring atoms of two dimers in one row (Ge–NH₂ and Ge–H)"}, {"series": "decomposition of an adsorbed fragment, as the crystal changes (reaction: NH₂* → NH* + H*; face: (001)-2×1; cover of the other sites: none; site: neighbouring atoms of two dimers in one row; other atom's group: H)", "what_changes": "the crystal", "here": "Ge, at neighbouring atoms of two dimers in one row (Ge–NH₂ and Ge–H)"}], "method": {"slab": "The slab has 7 atomic layers, and was built at the bulk's r²SCAN+rVV10 lattice constants. Its lowest two layers are held, as is the underside's ending of H. The top's reconstruction and cover were chosen, and weren't tested against others. For this record DFT relaxed all but the 64 held atoms of the slab's 148 (Ge₁₁₂NH₃₅), in a periodic cell of 16.00 by 16.00 Å at 90° (2.56 nm²) that is 25 Å high.", "dft": "Plane-wave PAW DFT in our DFT code, with a cutoff of 510 eV (around which the plane waves fade out), the single k-point (0.25, 0.25), Gaussian smearing of 0.02 eV and a dipole correction. Structures were converged on r²SCAN+rVV10's own forces, to 0.03 eV/Å unless a doubt says otherwise, by our optimiser, in which a learned potential only chooses the next point. Each energy is then a single point with a search for lower electronic states, magnetic ones included. The values in HSE06-D3(BJ), rev-vdW-DF2 and RPBE are such single points on r²SCAN+rVV10's structures, and not those methods' own minima or saddles. RPBE has no dispersion term, so can put a state that dispersion binds, as it does a large adsorbed molecule, far too high.", "search": "Paths were searched with the potential PET-MAD (PET-MAD-S 1.6, learned from r²SCAN without spin), with D3(BJ) added. From 15 choices of reacting atoms it relaxed 104 poses with the bonds half made, tried to climb from 16 of them to saddles, and drove the bonds from 10 other starts, and found 11 paths, repeats included. The choices were of these sorts: the group's H moves to a surface Ge atom that is bonded to its site, and its N atom bonds to a surface Ge atom that is bonded to its site; the group's H moves to a surface Ge atom that is bonded to its site, and its N atom bonds to a surface Ge atom that is two bonds from its site; the group's H moves to a surface Ge atom that is two bonds from its site, and its N atom bonds to a surface Ge atom that is bonded to its site; the group's H moves to a surface Ge atom that is three or more bonds from its site, and its N atom bonds to a surface Ge atom that is bonded to its site; the group's H moves to a surface Ge atom that is three or more bonds from its site, and its N atom bonds to a surface Ge atom that is two bonds from its site. 4 of the lowest paths were then tried in DFT. The record gives one that runs downhill from the gas if there is one, and otherwise the lowest, preferring those without side reactions. Each saddle has a negative curvature in DFT, and was followed down on both sides. A lower path, or another reaction altogether, may exist.", "zero_point_terms": "They are harmonic, from the vibrations of 12 atoms at and around the reacting bonds, with all the others held. Each is for r²SCAN+rVV10's own states, and needn't suit a method whose value is between others.", "warnings": "The optimiser's points go through the program's interface for dynamics, which can warn of a trajectory's energy whenever the search jumps to an unrelated structure. A real change of electronic state at a given structure shows against its single point, and is then listed as a doubt."}, "known_errors": ["This sort of step missed our check against measurements. Against a barrier that we estimated from the measured lifetime of SiH₃ on Si(001) and an assumed prefactor, with zero-point terms added and the lowest of our mechanisms, r²SCAN+rVV10 was 0.34 eV too low (36% of its size). On the same structures the error was 0.34 eV (37%) in HSE06-D3(BJ), 0.53 eV (56%) in rev-vdW-DF2, 0.40 eV (43%) in RPBE.", "In 94 random steps of this kind, a second search with two to four times the tries found a path more than 0.1 eV lower, or one with no barrier, in 6, where barriers averaged 1.0 eV. Six slower ones hadn't ended, and neither search can find a mechanism that wasn't among its routes.", "On our structures, mostly of non-metals, VASP's single points repeated 133 of r²SCAN+rVV10's barriers to 0.008 eV on average (1% of their mean size), and 159 reaction energies to 0.012 eV (1%). A finer k-mesh moved such values by under 0.01 eV on average (under 1%), and by 0.17 eV at most.", "Energies are electronic ones, extrapolated to no smearing, with no zero-point, thermal or entropy terms and no spin–orbit coupling. They hold for this slab and coverage, and the slab's size wasn't varied for this case."], "doubts": ["Some of these results are doubtful; see the notes after them."], "reacting_bonds": {"site_and_mechanism": "the group's H moves to a surface Ge atom that is two bonds from its site, and its N atom bonds to a surface Ge atom that is bonded to its site", "bonds_to_form": ["H148–Ge7", "N146–Ge23"], "bonds_to_break": ["N146–H148"], "bonds_free_to_break_or_stay": ["Ge11–Ge23"]}, "outcome": "Two saddles were found on the path.", "values": [{"quantity": "barrier", "definition": "The energy of saddle 2 less that of the surface before the step. It's the path's largest rise from a minimum to a later saddle.", "eV": {"r²SCAN+rVV10": 1.95, "HSE06-D3(BJ)": 2.11, "rev-vdW-DF2": 1.82, "RPBE": 2.05}, "agreement": "The slab's 3 methods with dispersion span 0.29 eV, or 15% of r²SCAN+rVV10's value.", "zero_point_term_to_add_eV": {"r²SCAN+rVV10": -0.15}}, {"quantity": "reverse barrier", "definition": "The energy of saddle 2 less that of the path's end. It's the largest such rise on the way back from the path's end.", "eV": {"r²SCAN+rVV10": 1.13, "HSE06-D3(BJ)": 1.15, "rev-vdW-DF2": 0.66, "RPBE": 0.73}, "agreement": "The slab's 3 methods with dispersion span 0.49 eV, or 43% of r²SCAN+rVV10's value.", "zero_point_term_to_add_eV": {"r²SCAN+rVV10": -0.07}}, {"quantity": "reaction energy", "definition": "The energy of the path's end less that of the surface before the step. It's negative where the step releases energy. The product is the minimum in which this path ends, relaxed again from a start with unpaired spins, and may not be the lowest.", "eV": {"r²SCAN+rVV10": 0.82, "HSE06-D3(BJ)": 0.96, "rev-vdW-DF2": 1.15, "RPBE": 1.32}, "agreement": "The slab's 3 methods with dispersion agree on the sign, and span 0.33 eV, or 40% of r²SCAN+rVV10's value. RPBE, without dispersion, has the same sign as r²SCAN+rVV10.", "zero_point_term_to_add_eV": {"r²SCAN+rVV10": -0.09}}, {"quantity": "reaction energy to the lowest product found", "definition": "The same equation's energy, to the lowest product of a separate search over sites and conformers, which a learned potential proposed and DFT relaxed. No path to that product was calculated. This case's series take this value. Its route or site, before it relaxed: the group's H moves to a surface Ge atom that is bonded to its site, and its N atom bonds to a surface Ge atom that is bonded to its site. In it Ge11 is bonded to N146, Ge27 and Ge23; Ge12 is bonded to H148, N146, Ge28 and Ge24; N146 is bonded to H147, Ge11 and Ge12; H148 is bonded to Ge12. Its total moment in r²SCAN+rVV10 is 0.0 μB, unlike that of the path's end.", "eV": {"r²SCAN+rVV10": 0.28, "HSE06-D3(BJ)": 0.36, "rev-vdW-DF2": 0.32, "RPBE": 0.49}, "agreement": "The slab's 3 methods with dispersion agree on the sign, and span 0.08 eV, or 29% of r²SCAN+rVV10's value. RPBE, without dispersion, has the same sign as r²SCAN+rVV10."}], "rate_constants": {"about": "log₁₀ of rates in s⁻¹ over one saddle at one site, by harmonic transition-state theory. Each takes its method's energies, and r²SCAN+rVV10's quantum vibrations of the atoms that the zero-point terms cover, with those under 50 cm⁻¹ raised to that. The spread is that of the methods with dispersion. It isn't the whole error, since tunnelling, other paths, anharmonic motion and the other atoms' entropy are left out. None is given where a barrier is too low for the theory, or from a molecule that the method binds by under 3kT. They haven't been checked against measurements, and aren't rates of growth or etching.", "tables": [{"of": "From the surface before the step over saddle 2.", "rates": [{"celsius": 300, "log10_per_second": {"r²SCAN+rVV10": -3.7, "HSE06-D3(BJ)": -5.1, "rev-vdW-DF2": -2.5, "RPBE": -4.6}, "spread_in_decades": 2.6}, {"celsius": 400, "log10_per_second": {"r²SCAN+rVV10": -1.3, "HSE06-D3(BJ)": -2.5, "rev-vdW-DF2": -0.3, "RPBE": -2.1}, "spread_in_decades": 2.2}, {"celsius": 500, "log10_per_second": {"r²SCAN+rVV10": 0.4, "HSE06-D3(BJ)": -0.6, "rev-vdW-DF2": 1.3, "RPBE": -0.2}, "spread_in_decades": 1.9}]}, {"of": "Backwards from the path's end over saddle 2.", "rates": [{"celsius": 300, "log10_per_second": {"r²SCAN+rVV10": 3.6, "HSE06-D3(BJ)": 3.4, "rev-vdW-DF2": 7.7, "RPBE": 7.1}, "spread_in_decades": 4.3}, {"celsius": 400, "log10_per_second": {"r²SCAN+rVV10": 5.0, "HSE06-D3(BJ)": 4.8, "rev-vdW-DF2": 8.5, "RPBE": 8.0}, "spread_in_decades": 3.7}, {"celsius": 500, "log10_per_second": {"r²SCAN+rVV10": 6.1, "HSE06-D3(BJ)": 5.9, "rev-vdW-DF2": 9.1, "RPBE": 8.7}, "spread_in_decades": 3.2}]}]}, "states": {"about": "All of these are r²SCAN+rVV10's, unless a key names another method. An atom's number is its place in the cell, and a bonded neighbour is any atom within about 1.3 times the sum of the covalent radii, which at a saddle can be a mere contact. Energies count from the surface before the step, with any arriving gas far away. An imaginary wavenumber is from DFT's curvature along a direction that the optimiser's model gave, so its size is a lower limit. Stiff vibrations are the harmonic ones above 1300 cm⁻¹, of the atoms around the reacting bonds alone. Bader's charges are left out where their basins were doubtful, and on a slab with covalent bonds between like atoms, where their signs can mislead. Löwdin's are on another scale, and are too positive by the electrons that their orbitals miss, as their mean shows. Atoms' moments are Hirshfeld's. A slab's gap and edges are those of the whole thin slab at its k-points, surface states and underside included, so they aren't the material's own. Those points omit Γ, so they can overstate even the slab's gap, and serve only to compare states. The dipole is the whole cell's, and is positive where its positive end is on top.", "in_order": [{"state": "the surface before the step", "is": "a minimum", "energy_eV": 0.0, "lengths_Å": {"H148–Ge7": 4.1, "N146–Ge23": 3.7, "N146–H148": 1.01, "Ge11–Ge23": 2.49}, "stiff_vibrations_per_cm": [1559, 3488, 3582], "bonded_neighbours_Å": {"Ge7": "Ge19 2.51, Ge8 2.51, Ge23 2.52", "Ge11": "N146 1.86, Ge27 2.47, Ge23 2.49, Ge12 2.58", "Ge23": "Ge39 2.44, Ge38 2.48, Ge11 2.49, Ge7 2.52", "N146": "H148 1.01, H147 1.01, Ge11 1.86", "H148": "N146 1.01"}, "loewdin_charges_e": {"Ge7": -0.11, "Ge11": 0.4, "Ge23": -0.02, "N146": -0.81, "H148": 0.32, "mean of all atoms": 0.03}, "gap_eV": {"r²SCAN+rVV10": 0.73, "HSE06-D3(BJ)": 1.07}, "band_edges_from_the_vacuum_eV": {"r²SCAN+rVV10": {"highest_filled": -5.09, "lowest_empty": -4.36}, "HSE06-D3(BJ)": {"highest_filled": -5.19, "lowest_empty": -4.12}}, "dipole_e_Å": -0.03}, {"state": "the path's start", "is": "a minimum", "energy_eV": 0.0, "lengths_Å": {"H148–Ge7": 4.1, "N146–Ge23": 3.7, "N146–H148": 1.01, "Ge11–Ge23": 2.49}}, {"state": "saddle 1", "is": "a saddle", "energy_eV": 1.04, "lengths_Å": {"H148–Ge7": 3.11, "N146–Ge23": 2.96, "N146–H148": 1.01, "Ge11–Ge23": 2.96}, "angles_deg": {"N146–H148–Ge7": 116, "H148–N146–Ge23": 92, "Ge11–Ge23–N146": 36}, "imaginary_wavenumber_per_cm": 114, "stiff_vibrations_per_cm": [1538, 3507, 3628], "bonded_neighbours_Å": {"Ge7": "Ge23 2.46, Ge8 2.53, Ge19 2.53", "Ge11": "N146 1.83, Ge27 2.44, Ge12 2.52, Ge23 2.96", "Ge23": "Ge7 2.46, Ge38 2.48, Ge39 2.48, Ge11 2.96", "N146": "H148 1.01, H147 1.01, Ge11 1.83", "H148": "N146 1.01"}, "loewdin_charges_e": {"Ge7": -0.11, "Ge11": 0.48, "Ge23": 0.14, "N146": -0.72, "H148": 0.34, "mean of all atoms": 0.03}, "gap_eV": {"r²SCAN+rVV10": 0.39, "HSE06-D3(BJ)": 0.61}, "dipole_e_Å": -0.08}, {"state": "intermediate 1", "is": "a minimum", "energy_eV": 0.63, "lengths_Å": {"H148–Ge7": 2.85, "N146–Ge23": 2.06, "N146–H148": 1.02, "Ge11–Ge23": 3.13}}, {"state": "saddle 2", "is": "a saddle", "energy_eV": 1.95, "lengths_Å": {"H148–Ge7": 1.72, "N146–Ge23": 1.98, "N146–H148": 1.57, "Ge11–Ge23": 3.04}, "angles_deg": {"N146–H148–Ge7": 125, "H148–N146–Ge23": 84, "Ge11–Ge23–N146": 37}, "imaginary_wavenumber_per_cm": 1230, "stiff_vibrations_per_cm": [1309, 3424], "bonded_neighbours_Å": {"Ge7": "H148 1.72, Ge19 2.45, Ge23 2.46, Ge8 2.50", "Ge11": "N146 1.88, Ge27 2.45, Ge12 2.46", "Ge23": "N146 1.98, Ge38 2.45, Ge7 2.46, Ge39 2.46", "N146": "H147 1.02, Ge11 1.88, Ge23 1.98", "H148": "Ge7 1.72"}, "loewdin_charges_e": {"Ge7": -0.05, "Ge11": 0.52, "Ge23": 0.3, "N146": -0.72, "H148": 0.14, "mean of all atoms": 0.03}, "gap_eV": {"r²SCAN+rVV10": 0.56, "HSE06-D3(BJ)": 0.89}, "dipole_e_Å": -0.1}, {"state": "the path's end", "is": "a minimum", "energy_eV": 0.82, "lengths_Å": {"H148–Ge7": 1.54, "N146–Ge23": 1.89, "N146–H148": 3.51, "Ge11–Ge23": 3.08}, "stiff_vibrations_per_cm": [2064, 3468], "bonded_neighbours_Å": {"Ge7": "H148 1.54, Ge19 2.42, Ge23 2.42, Ge8 2.51", "Ge11": "N146 1.82, Ge27 2.42, Ge12 2.47", "Ge23": "N146 1.89, Ge7 2.42, Ge38 2.46, Ge39 2.48", "N146": "H147 1.02, Ge11 1.82, Ge23 1.89", "H148": "Ge7 1.54"}, "loewdin_charges_e": {"Ge7": 0.1, "Ge11": 0.55, "Ge23": 0.36, "N146": -0.77, "H148": -0.01, "mean of all atoms": 0.03}, "moments_muB": {"cell": 2.0, "Ge8": 0.53, "Ge16": 0.53}, "gap_eV": {"r²SCAN+rVV10": 0.52, "HSE06-D3(BJ)": 0.85}, "dipole_e_Å": -0.11}]}, "structures": {"about": "Positions in Å of the reacting groups and the atoms that hold them, with the vacuum along +z. The slab is periodic in its plane, so two bonded atoms may be printed a cell apart. The minima and saddles are r²SCAN+rVV10's.", "the path's start": "Ge7 8.61 4.04 15.73; Ge8 10.99 4.02 14.91; Ge11 8.84 7.99 15.40; Ge12 11.39 7.99 15.78; Ge19 8.07 2.18 14.14; Ge23 8.12 5.96 14.15; Ge27 8.08 9.93 14.10; Ge38 6.03 6.00 12.82; Ge39 9.97 5.99 12.55; N146 8.11 8.19 17.10; H147 7.11 8.03 17.13; H148 8.55 7.59 17.78", "saddle 1": "Ge7 8.67 3.91 15.71; Ge8 11.06 3.99 14.90; Ge11 9.02 8.12 15.18; Ge12 11.48 8.04 15.75; Ge19 8.11 2.06 14.08; Ge23 8.10 5.57 13.98; Ge27 8.13 10.06 14.00; Ge38 5.98 5.98 12.78; Ge39 10.05 6.07 12.54; N146 7.74 7.42 16.28; H147 6.79 7.75 16.29; H148 7.92 6.67 16.94", "saddle 2": "Ge7 8.71 3.86 15.42; Ge8 11.15 3.95 14.88; Ge11 9.22 8.15 15.18; Ge12 11.62 8.08 15.71; Ge19 8.07 1.87 14.12; Ge23 8.04 5.66 13.89; Ge27 8.16 10.06 14.08; Ge38 5.92 5.97 12.70; Ge39 10.03 6.10 12.52; N146 8.07 6.71 15.57; H147 7.13 7.03 15.78; H148 8.31 5.31 16.25", "the path's end": "Ge7 8.82 3.85 15.37; Ge8 11.33 3.98 15.33; Ge11 9.19 8.34 15.21; Ge12 11.58 8.04 15.73; Ge19 8.10 1.96 14.04; Ge23 8.00 5.73 14.08; Ge27 8.15 10.21 14.07; Ge38 5.94 5.93 12.74; Ge39 9.96 6.03 12.59; N146 7.87 7.09 15.39; H147 6.96 7.53 15.34; H148 8.19 3.88 16.76"}, "notes_on_the_results": {"doubts": ["A further relaxation, which began with an unpaired electron on each lone dangling bond, lowered the path's end by 0.07 eV in r²SCAN+rVV10, and the values use that form. The way to it wasn't calculated, and any other state with two such bonds may be too high by about as much.", "The total spin changes between saddle 2 and the path's end. The crossing between the spin states wasn't calculated, and may lie higher or slow the step.", "The program warned of the electronic state or energy of the path's end (changed order)."]}, "run_times": ["relaxations with the learned potential PET-MAD and D3(BJ) (148 atoms): 61 s on 8 vCPUs (AMD EPYC).", "r²SCAN+rVV10 relaxation in our DFT code, with the learned potential PET-MAD choosing the steps, 12 runs (148 to 150 atoms): 122 to 1,231 s each on 16 vCPUs (AMD EPYC, Intel Xeon).", "r²SCAN+rVV10 single point in our DFT code, with a search for lower electronic states, 13 runs (148 atoms): 296 to 2,037 s each on 16 vCPUs (AMD EPYC, AMD EPYC 9755, Intel Xeon, Intel Xeon 6975P-C).", "search for the step's paths with the learned potential PET-MAD and D3(BJ) (148 atoms): 3,178 s on 16 vCPUs (Intel Xeon).", "r²SCAN+rVV10 search for saddles and their ends in our DFT code, with the learned potential PET-MAD choosing the steps (148 atoms): 9,709 s on 16 vCPUs (Intel Xeon).", "rev-vdW-DF2 single point in our DFT code, with a search for lower electronic states, 2 runs (148 atoms): 152 to 264 s each on 16 vCPUs (AMD EPYC, Intel Xeon 6975P-C).", "RPBE single point in our DFT code, with a search for lower electronic states, 2 runs (148 atoms): 197 to 463 s each on 16 vCPUs (Intel Xeon).", "HSE06-D3(BJ) single point in our DFT code, with a search for lower electronic states, 2 runs (148 atoms): 36 to 40 s each on one H100.", "rev-vdW-DF2 single points on 3 structures in our DFT code, with a search for lower electronic states (148 atoms): 3,001 s on 16 vCPUs (Intel Xeon).", "RPBE single points on 3 structures in our DFT code, with a search for lower electronic states (148 atoms): 2,452 s on 16 vCPUs (Intel Xeon).", "HSE06-D3(BJ) single points on 3 structures in our DFT code, with a search for lower electronic states (148 atoms): 128 s on one H100.", "r²SCAN+rVV10 force constants by finite differences in our DFT code, 4 runs (148 atoms): 1,471 to 8,466 s each on 16 vCPUs (AMD EPYC, Intel Xeon).", "search for the lowest product with the learned potential PET-MAD and D3(BJ) (148 atoms): 636 s on 16 vCPUs (AMD EPYC)."]}